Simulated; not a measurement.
{"formula": "MgAuIn", "space_group": "P-62m", "property": "relaxed structure and formation energy", "method": {"name": "r²SCAN", "program": "our DFT code", "known_error": "On alloys and other crystals with few anions or none in our tests, it missed measured formation enthalpies by 0.05 eV per atom and volumes by 1.5% on average. Its competing phases and elements may have used any of our builds. Put on one zero, their energies agreed within 0.13 meV per atom in nine of ten, but about one magnetic run in fifty ended in another state."}, "notes": ["A learned potential took the relaxation's first steps, and DFT finished it. No distortion of lower symmetry was looked for, except any that an order of spins or orbitals brings, so the crystal may be unstable against one.", "The values with spin–orbit coupling rest on a further run, with no atom moved. All the others leave it out. In our tests on six compounds, our DFT code and VASP differed by 0.01 eV per atom on average in the coupling's effect on the formation energy.", "The hull is built from a list of measured and predicted phases of these elements, in the same method. Most of those were relaxed by a learned potential and then loosely by DFT, which in a few left the potential's cell as it was.", "In our tests the cohesive energies of 22 transition metals missed by 0.4 eV per atom on average, and a compound carries its elements' errors in proportion.", "The states at the Fermi level are averaged over about 0.1 eV.", "A label such as Au1 counts that element's sites, in the structure's order.", "The formation energy is relative to hcp Mg, fcc Au and tetragonal In."], "values": {"formation_energy_eV_per_atom": -0.416, "energy_above_hull_meV_per_atom": 48, "cohesive_energy_eV_per_atom": 2.93, "band_gap_eV": 0.0, "states_at_fermi_level_per_eV_per_atom": 0.3, "unenhanced_sommerfeld_coefficient_mJ_per_K2_per_mol_of_atoms": 0.7, "density_g_per_cm3": 9.2, "volume_Å3_per_atom": 20.21, "magnetic_order": "none", "formation_energy_with_spin_orbit_eV_per_atom": -0.434, "band_gap_with_spin_orbit_eV": 0.0, "states_at_fermi_level_with_spin_orbit_per_eV_per_atom": 0.29, "dimensions_of_bonding": 3, "is_polar": false, "nearest_neighbours_Å": {"Au–In": 2.79, "Mg–Au": 2.96}, "neighbours": {"Mg": "5 Au (1 at 2.96 and 4 at 2.98 Å), 6 In (2 at 3.12 and 4 at 3.19 Å) and 2 Mg at 3.52 Å", "Au1": "6 In at 2.81 Å and 3 Mg at 2.96 Å", "Au2": "3 In at 2.79 Å, 6 Mg at 2.98 Å and 2 Au at 3.52 Å", "In": "4 Au (2 at 2.79 and 2 at 2.81 Å), 6 Mg (2 at 3.12 and 4 at 3.19 Å) and 2 In at 3.52 Å"}, "lowest_mixture_of_other_formulas": [{"formula": "MgAu3In5", "space_group": "C2/c", "share_of_atoms": 0.534, "formation_energy_eV_per_atom": -0.369, "structure_is_by_analogy": true}, {"formula": "Mg5Au3", "space_group": "I4/mcm", "share_of_atoms": 0.365, "formation_energy_eV_per_atom": -0.542, "structure_is_from": "Alexandria"}, {"formula": "Mg5Au2In4", "space_group": "Pbam", "share_of_atoms": 0.101, "formation_energy_eV_per_atom": -0.316, "structure_is_by_analogy": true}], "energy_above_that_mixture_meV_per_atom": 11}, "structure": {"cell": {"a": 7.722, "c": 3.522}, "sites": [["Mg", "3f", 0.3836, 0, 0], ["Au", "1a", 0, 0, 0], ["Au", "2d", "1/3", "2/3", 0.5], ["In", "3g", 0.7163, 0, 0.5]], "relaxed_in": "r²SCAN", "before_relaxation": {"source": "a calculated one from the Open Quantum Materials Database", "space_group": "P-62m", "cell": {"a": 7.712, "c": 3.615}, "sites": [["Mg", "3f", 0.3873, 0, 0], ["Au", "1a", 0, 0, 0], ["Au", "2d", "1/3", "2/3", 0.5], ["In", "3g", 0.7194, 0, 0.5]]}}, "notes_on_the_results": {"notes": ["The crystal lies 48 meV per atom above another structure of this formula, one from Alexandria in space group F-43m. That structure has a formation energy of −0.464 eV per atom and 22.4 Å³ per atom, and is listed with 3 atoms in its primitive cell. On its own mesh of k-points, that structure's gap is zero in r²SCAN.", "The relaxed crystal is itself among the listed phases, one built by analogy with a form of MgAuGa.", "No lower state came from starting with parallel spins."]}, "run_times": {"relaxation_and_ground_state": ["The learned potential PET-MAD, first guess at the structure, which DFT may not use (9 atoms): 12 s on 4 vCPUs (AMD EPYC).", "Our DFT code, r²SCAN single point, 5 runs (9 atoms): from 10 s (250 k-points, light settings) to 24 s (250 k-points, spin-polarised, light settings) on 4 vCPUs (AMD EPYC), summing to 87 s.", "Our DFT code, r²SCAN relaxation (9 atoms, 275 k-points, 5 steps): 23 s on 4 vCPUs (AMD EPYC).", "Our DFT code, r²SCAN single point with band energies (9 atoms, 275 k-points, bands at 140 k-points): 11 s on 16 vCPUs (AMD EPYC).", "Our DFT code, r²SCAN single point with density of states (9 atoms, 128 k-points, 1,024-point k-mesh for the density of states): 24 s on 4 vCPUs (AMD EPYC).", "Our DFT code, r²SCAN+SOC single point with density of states (9 atoms, 128 k-points, 1,024-point k-mesh for the density of states): 26 s on 16 vCPUs (AMD EPYC).", "Together these used 20 vCPU-minutes."]}}